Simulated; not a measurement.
{"formula": "BaZn2As2", "space_group": "Pnma", "property": "relaxed structure and ground state", "method": {"name": "r²SCAN+D3", "program": "dft", "in_general": "The crystal is relaxed with density functional theory in a plane-wave PAW code, using r²SCAN+D3, with spin. That is r²SCAN, a meta-GGA functional, with the D3(BJ) correction for dispersion forces. DFT starts from a learned potential's guess (PET-MAD or PET-OMat) where that lies near the starting structure, and from the starting structure too where the guess goes far. A few collinear magnetic orders are tried wherever a moment survives, and the relaxation keeps the starting symmetry unless such an order lowers it. All this is at 0 K, for perfectly ordered crystals, without zero-point energy, spin–orbit coupling or a Hubbard U. D3 adds an attraction between pairs of atoms, whose strength goes by their elements and their numbers of neighbours. It is used with Becke–Johnson damping and without its three-body term. D4 has one, but its pair terms differ too, since they depend on charges and have other fitted numbers. In the binding between layers, chains or molecules, that difference outweighed the triples in about half of 38 crystals that we compared. For some elements the pairs' strength can change abruptly with the number of neighbours, which put steps of up to 75 meV per atom in the energies of their measured crystals as we scaled the cells. Such steps turned up with Cr, Mn, Fe, Co, Ni, Ge, Mo, Tc, Ru, Pd, In, Sn, W, Re, Tl and Pb, though seldom with some of them."}, "structure": {"cell": {"a": 9.944, "b": 4.219, "c": 10.816}, "sites": [["Ba", "4c", 0.2464, 0.25, 0.3256], ["Zn", "4c", 0.0485, 0.25, 0.6173], ["Zn", "4c", 0.0983, 0.25, 0.0499], ["As", "4c", 0.3501, 0.25, 0.0395], ["As", "4c", 0.4783, 0.25, 0.6602]], "relaxed_in": "r²SCAN+D3", "starting_structure": "a measured one from the Crystallography Open Database", "before_relaxation": {"space_group": "Pnma", "cell": {"a": 10.01, "b": 4.246, "c": 10.91}, "sites": [["Ba", "4c", 0.2465, 0.25, 0.3248], ["Zn", "4c", 0.0498, 0.25, 0.6154], ["Zn", "4c", 0.0964, 0.25, 0.05], ["As", "4c", 0.348, 0.25, 0.0386], ["As", "4c", 0.4792, 0.25, 0.6618]]}}, "values": {"volume_Å3_per_atom": 22.68, "density_g_per_cm3": 6.12, "formation_energy_eV_per_atom": -0.844, "band_gap_eV": 0.5, "least_direct_gap_eV": 0.5, "magnetic_order": "none"}, "measured": ["Measured at an unlisted temperature: a = 10.010 Å, b = 4.246 Å and c = 10.910 Å (Zeitschrift für Naturforschung B 33, 151, 1978; COD 7221354). The relaxed volume is 2.1% smaller. In the measured cell, the relaxed fractional coordinates put every atom within 0.03 Å of its measured place."], "notes_on_the_results": {"notes": ["Relaxed BaZn₂As₂: space group Pnma, 20 atoms in the primitive cell, 22.68 Å³ per atom, 6.12 g/cm³", "Neighbours: Ba has 7 As at 3.26 to 3.56 Å and 9 Zn at 3.33 to 3.75 Å [2 more As at 4.20 to 4.29 Å]. Zn1 has 4 As (2 at 2.48, 1 at 2.51 and 1 at 2.60 Å) [ZnAs₄, with angles of 95, 114 and 116°]. Zn2 has 4 As (1 at 2.51, 2 at 2.54 and 1 at 2.57 Å) and 2 Zn at 3.07 Å [ZnAs₄ tetrahedron, angles 106 to 115°]. As1 has 4 Zn (2 at 2.48, 1 at 2.51 and 1 at 2.60 Å) and 3 Ba (1 at 3.26 and 2 at 3.27 Å). As2 has 4 Zn (1 at 2.51, 2 at 2.54 and 1 at 2.57 Å) and 4 Ba (2 at 3.46 and 2 at 3.56 Å).", "Formation energy: −0.844 eV per atom, from bcc Ba (space group Im-3m), hcp Zn (space group P6_3/mmc) and grey As (space group R-3m).", "Magnetism: no moments survive from a start with parallel spins.", "Band gap (r²SCAN+D3): 0.50 eV, direct, at Γ."]}, "run_times": {"this_calculation": ["r²SCAN+D3 single point, 3 runs (20 atoms): from 28 s (24 k-points, spin-polarised) to 44 s (96 k-points) on 4 vCPUs (AMD EPYC), summing to 1.8 min.", "r²SCAN+D3 relaxation (20 atoms, 40 k-points, 5 steps): 18 s on 16 vCPUs (AMD EPYC).", "r²SCAN+D3 single point with band energies (20 atoms, 60 k-points, bands at 84 k-points): 17 s on 16 vCPUs (AMD EPYC).", "r²SCAN+D3 single point with band energies (20 atoms, 60 k-points, bands at 4 k-points): 23 s on 4 vCPUs (AMD EPYC).", "s-dftd3, D3 dispersion energies at several volumes (20 atoms): 1 s on 4 vCPUs (Intel Xeon).", "Together these used 18 vCPU-minutes."]}}